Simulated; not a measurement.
{"formula": "TaCo2B", "space_group": "P2_1/c", "property": "surface energy and work function", "of": {"face": "(0 1 0)", "termination": "2 Co, with TaB at 1.11 Å beneath it as cut"}, "method": {"name": "r²SCAN on a slab", "program": "dft", "known_error": "In our r²SCAN tests on four faces of Fe and Ni, work functions were 0.25 to 1.0 eV too low, and Fe's mean surface energy matched measurement; other magnets' are untested."}, "notes": ["The slab was started in the crystal's magnetic order, and no other was tried at the face.", "The surface stress is rough: in our test on one face of a metal, it went from 0.8 to 1.9 N/m with the mesh and the thickness.", "The moments are sizes, for each element's outermost atoms, however deep those lie. Each is within a sphere whose radius is about 0.4 of its atom's shortest bond, so a change in that bond at the face changes the value by that alone.", "The cut breaks 29.9 Ta–Co (2.60 to 2.64 Å), 22.4 Co–Co (2.33 to 2.63 Å), 15.0 Co–B (2.09 to 2.41 Å) and 3.7 Ta–Ta (3.14 Å) bonds per nm², for the two new faces together.", "The slab is bare and stoichiometric. A learned potential (PET-OMat) chose its cut and starting positions, from which r²SCAN relaxed it. A reconstruction may have been missed, and no other thickness was tried.", "The values leave out spin–orbit coupling.", "The remaining notes are on the crystal's structure and ground state.", "r²SCAN puts the magnetic metals Cr, Fe and Co too low in energy beside many of their compounds, so one that has been made can seem unstable, most of all where that element is among its competing phases.", "r²SCAN can give a metal moments that are too large, or that the real one lacks, and can choose the wrong order."], "values": {"surface_energy_J_per_m2": 3.39, "work_function_eV": 4.33, "tensile_surface_stress_averaged_over_directions_N_per_m": 4.0, "outer_atoms_move_out_from_slab_middle_A": {"Co": -0.07}, "moment_within_spheres_of_topmost_atoms_μB": {"Co": 1.43}, "their_moment_within_spheres_in_the_crystal_μB": {"Co": {"least": 0.82, "greatest": 1.21}}}, "structure": {"cell": {"a": 4.576, "b": 6.387, "c": 6.232, "beta": 110.31}, "sites": [["Ta", "4e", 0.1165, 0.2328, 0.0286], ["Co", "4e", 0.2843, 0.556, 0.8464], ["Co", "4e", 0.3038, 0.5555, 0.3009], ["B", "4e", 0.4505, 0.7247, 0.6145]], "relaxed_in": "r²SCAN", "starting_structure": "a calculated one from the Materials Cloud three-dimensional crystals database, as copied in the data set Massive Atomic Diversity", "slab": {"atoms": 64, "thickness_A": 12.8, "surface_cell": {"a": 6.32, "b": 8.92, "gamma": 108.5}}}, "ground_state": {"method": "r²SCAN", "program": "dft", "energy_above_hull_meV_per_atom": 27, "magnetic_order": "antiferromagnetic"}, "notes_on_the_results": {"notes": ["Another cut of this face gives 3.43 J/m²."]}, "run_times": {"this_property": ["The learned potential PET-OMat, first guess at the structure, which DFT may not use (32 atoms): 9 s on 4 vCPUs (AMD EPYC).", "The learned potential PET-OMat, screening and relaxations of candidate slabs, 3 runs (at most 96 atoms): from 53 s (1 face) to 3.0 min (8 faces) on 16 vCPUs (AMD EPYC), summing to 5.0 min.", "r²SCAN relaxation in a fixed cell, 5 runs (spin-polarised, cell with vacuum): from 2.8 min (64 atoms, 25 k-points, 6 steps) to 5.0 min (96 atoms, 20 k-points, 7 steps) on 16 vCPUs (AMD EPYC), summing to 20 min.", "r²SCAN single point, 8 runs (spin-polarised): from 2.3 min (32 atoms, 588 k-points) to 9.3 min (96 atoms, 42 k-points, cell with vacuum) on 16 vCPUs (AMD EPYC), summing to 32 min.", "Together these used 15 vCPU-hours.", "These runs were for 5 cuts of its faces together."]}}